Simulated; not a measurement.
{"material": "amorphous SiO₂/largely crystalline HfO₂ with an oxide layer of 75% Nd and 25% In", "family": "dipole layers between amorphous silica and largely crystalline hafnia", "design": {"dopant": "In", "codopant": "Nd", "share": 75}, "added_cations_1e14_per_cm2": {"In": 1.81, "Nd": 5.44}, "method": "Learned potentials made this structure. NEP89 quenched the two films, and PET-MAD relaxed them, and then, with every mass set to 25 u, melted the middle of the stack at 5000 K, held it at 3200 K for 4.5 ps, cooled it to 1400 K in 9 ps and then to 100 K, and relaxed it. r²SCAN in our DFT code at 500 eV (PAW, Γ point, dipole correction) then relaxed it for up to 12 steps, towards 0.12 eV/Å. Atoms tagged 0 stayed where the potentials put them, and those tagged 2 moved as one body. The undoped stacks' and crystalline oxides' values were calculated beforehand in our DFT code, with the same PAW files. A threshold shift is the vacuum step of a blank, which is the same stack with a layer of HfO₂, less this stack's. The learned potential is poor for open 4f shells, so it melted La in place of Nd, and only the DFT relaxation tells the two apart. There Nd is trivalent, with its 4f electrons held in the core, so their levels are left out of the gap.", "check_against_measurements": "This method missed its check: for six elements, differences between mean shifts were 0.32 V off, where 0.25 was allowed and predicting no change gives 0.44. That supports a large change's direction, and not its size. The other quantities are unchecked. No measured shift was compared for In. No measured shift was compared for Nd.", "limits": "There is no silicon channel, gate metal or fixed charge, and the layer was put at the interface by hand. The potentials have no explicit long-range electrostatics. PET-MAD's energies favour large dipoles more than r²SCAN's do, so it probably exaggerates differences between layers. The slab's free faces can set its gap. The melt's height is fixed by an assumed volume for each oxide, which the added thickness mostly repeats.", "note": "This is one small glass. Its step scatters from glass to glass by 0.6 to 1.2 V, depending on the layer, so only the mean of many is a prediction. A state's shares are as our DFT code divides it among the atoms, and another division would give other shares.", "caution": "Some of these results are doubtful; see the notes after them.", "zero_of_the_shifts": "The blank only adds HfO₂ to HfO₂, which should shift nothing, yet its vacuum step lies 0.26 ± 0.05 V from that of the stack with no layer, for an unknown cause. So the zero of these shifts is unsure by about that much, and those from the blank were mostly more negative than the measured ones.", "threshold_shift_of_all_cells_V": {"mean": -0.506, "standard_error": 0.07, "cells": 128, "mean_from_the_stack_with_no_layer": -0.242}, "r2SCAN": {"vacuum_step_hafnia_less_silica_eV": -1.304, "slab_gap_eV": 3.212, "highest_filled_state_shares": {"Si": 0.03, "O": 0.95, "Hf": 0.01, "Nd": 0.01, "In": 0.0}, "lowest_empty_state_shares": {"Si": 0.07, "O": 0.53, "Hf": 0.0, "Nd": 0.04, "In": 0.36}, "threshold_shift_V": -0.389, "largest_force_left_eV_per_angstrom": 0.115, "dopants": {"In": {"effective_coordination_number": 3.32, "oxygen_bond_angstrom": 2.037, "share_of_its_oxygens_on_Si": 1.0, "share_of_its_oxygens_on_Hf": 0.0}, "Nd": {"effective_coordination_number": 5.85, "oxygen_bond_angstrom": 2.407, "share_of_its_oxygens_on_Si": 0.68, "share_of_its_oxygens_on_Hf": 0.43}}, "Si_O_Si_bridges": 37, "oxygens_on_one_Si": 22, "O_O_bonds": 0}, "structure_from_the_learned_potentials": {"cell_angstrom": [10.5, 10.5, 29.0], "elements": "Si O O O O O Si O O O O O Si Si O Si O O O Si O O O Si O Si Si Si O O Si Si O Si Si Si O O O Si Si O Si O O Si O O O O O Si O Si O O O O Si O Si O Si O O O O O O O O O O O O O O O Hf Hf O O O O O Hf Hf Hf Hf O O O O O O O Hf O Hf Hf O Hf O Hf Hf O O O O O Hf O O O O O O Hf O O O Hf O O Hf Hf O Hf O O Hf O Hf Hf O Hf O O O O O O Hf Hf O O O Nd O Nd Nd O O O In O O Nd O In Nd Nd O O", "tags": "11011111001111111000010010000111011000100000100000101010101000101110011111122212122121211121221121222221222111211212211212111112221221221112221111111111111111111111", "positions_angstrom": [[9.656, 2.823, 11.404], [7.825, 8.722, 16.39], [5.498, 1.942, 7.612], [3.816, 4.461, 11.427], [8.092, 6.082, 16.044], [3.316, 6.919, 10.362], [2.228, 6.447, 9.23], [9.005, 2.009, 12.626], [8.62, 5.064, 6.512], [3.021, 6.167, 7.818], [5.515, 1.841, 12.43], [6.442, 7.605, 14.489], [3.678, 6.085, 11.721], [5.076, 6.916, 14.09], [2.841, 1.853, 12.239], [4.758, 4.594, 15.876], [8.717, 6.103, 11.635], [2.45, 4.68, 5.609], [6.457, 4.384, 7.841], [3.416, 8.642, 6.073], [3.221, 0.674, 7.252], [8.3, 5.779, 9.035], [1.993, 8.897, 6.869], [6.089, 3.212, 6.789], [5.902, 4.589, 17.023], [8.752, 9.887, 7.134], [2.376, 6.126, 6.303], [6.188, 8.374, 7.624], [5.011, 3.895, 5.786], [4.028, 1.875, 9.731], [4.198, 1.561, 15.675], [4.164, 0.941, 12.619], [9.232, 0.253, 5.834], [7.991, 5.227, 10.545], [8.845, 9.294, 13.117], [0.744, 7.982, 7.395], [3.233, 3.182, 7.604], [9.786, 8.64, 7.306], [1.12, 7.623, 8.94], [7.53, 5.58, 7.628], [8.826, 3.444, 6.413], [0.48, 1.343, 7.452], [0.002, 1.269, 5.892], [3.533, 9.895, 5.042], [1.455, 5.175, 9.779], [3.462, 3.5, 6.005], [7.404, 2.807, 5.942], [4.726, 8.61, 7.006], [8.807, 0.345, 8.453], [3.287, 2.171, 5.098], [3.884, 0.707, 14.273], [3.953, 1.818, 8.153], [8.478, 3.639, 10.685], [2.821, 0.724, 5.645], [4.363, 3.135, 15.2], [9.991, 2.781, 5.485], [4.3, 10.015, 11.893], [9.069, 2.975, 7.955], [7.834, 7.53, 15.313], [6.768, 6.92, 7.206], [9.789, 1.638, 8.512], [0.836, 6.633, 6.465], [9.408, 1.667, 14.189], [7.237, 9.408, 6.96], [4.945, 6.96, 12.393], [10.277, 1.922, 10.06], [0.464, 3.602, 11.924], [3.229, 7.18, 5.392], [1.272, 0.677, 5.131], [6.381, 5.056, 10.699], [3.842, 7.579, 14.819], [6.14, 8.558, 9.242], [0.844, 5.349, 19.788], [8.819, 5.313, 20.326], [3.509, 3.538, 18.33], [9.988, 5.341, 23.908], [1.931, 5.346, 23.947], [7.499, 3.598, 22.139], [2.25, 1.846, 18.486], [0.783, 0.091, 23.528], [8.619, 3.872, 18.139], [10.025, 3.59, 21.951], [1.932, 8.84, 23.948], [8.984, 0.02, 18.167], [4.732, 5.352, 23.889], [10.177, 0.184, 19.764], [3.363, 8.845, 22.413], [10.021, 3.565, 19.747], [2.265, 5.206, 18.308], [3.926, 8.846, 20.229], [4.734, 1.852, 23.891], [1.159, 8.186, 14.223], [10.025, 7.092, 21.951], [4.774, 7.097, 21.931], [0.907, 8.606, 19.75], [8.888, 1.856, 20.245], [8.616, 5.348, 22.435], [6.073, 5.173, 19.737], [8.615, 1.848, 22.435], [0.783, 7.093, 23.53], [7.501, 7.1, 22.14], [6.024, 0.1, 23.523], [4.732, 8.85, 23.887], [2.429, 9.014, 18.505], [0.784, 3.592, 23.53], [2.245, 0.092, 22.13], [4.772, 3.596, 21.935], [8.895, 7.922, 14.114], [0.982, 6.163, 17.105], [3.552, 5.322, 20.276], [6.025, 3.599, 23.522], [3.282, 5.218, 16.256], [6.417, 10.047, 18.846], [7.172, 5.35, 23.952], [3.548, 1.887, 20.316], [2.247, 3.596, 22.133], [9.988, 8.849, 23.907], [2.032, 6.926, 15.465], [0.785, 5.376, 14.556], [1.934, 1.842, 23.947], [0.887, 3.484, 17.958], [6.025, 7.1, 23.52], [2.717, 1.516, 16.373], [1.095, 0.153, 18.236], [4.774, 6.954, 19.795], [7.39, 5.55, 18.228], [9.322, 0.013, 14.209], [3.364, 1.845, 22.416], [7.175, 1.852, 23.958], [7.497, 0.102, 22.141], [4.826, 3.592, 19.851], [7.172, 8.851, 23.953], [3.363, 5.347, 22.415], [7.861, 8.807, 18.364], [2.244, 7.095, 22.128], [8.615, 8.851, 22.434], [8.862, 8.846, 20.277], [3.29, 7.058, 18.435], [6.007, 2.075, 19.425], [4.772, 0.098, 21.934], [9.992, 1.842, 23.904], [10.023, 0.089, 21.948], [10.156, 6.986, 19.905], [4.964, 0.309, 19.848], [5.5, 1.138, 16.449], [8.917, 6.978, 18.351], [7.399, 9.512, 12.458], [1.448, 10.254, 15.01], [2.505, 6.023, 12.813], [9.926, 4.449, 16.127], [2.207, 3.681, 13.747], [0.856, 1.937, 19.989], [10.04, 9.043, 12.098], [3.602, 0.176, 18.434], [5.895, 8.936, 11.228], [0.477, 2.076, 14.474], [5.186, 5.333, 14.474], [0.191, 6.892, 12.447], [8.583, 2.403, 15.362], [5.556, 3.318, 11.137], [2.061, 3.081, 10.248], [7.409, 1.652, 17.505], [6.32, 7.356, 18.559], [2.063, 8.685, 16.597]]}, "structure_after_r2SCAN": {"cell_angstrom": [10.5, 10.5, 29.0], "elements": "Si O O O O O Si O O O O O Si Si O Si O O O Si O O O Si O Si Si Si O O Si Si O Si Si Si O O O Si Si O Si O O Si O O O O O Si O Si O O O O Si O Si O Si O O O O O O O O O O O O O O O Hf Hf O O O O O Hf Hf Hf Hf O O O O O O O Hf O Hf Hf O Hf O Hf Hf O O O O O Hf O O O O O O Hf O O O Hf O O Hf Hf O Hf O O Hf O Hf Hf O Hf O O O O O O Hf Hf O O O Nd O Nd Nd O O O In O O Nd O In Nd Nd O O", "tags": "11011111001111111000010010000111011000100000100000101010101000101110011111122212122121211121221121222221222111211212211212111112221221221112221111111111111111111111", "positions_angstrom": [[9.566, 2.768, 11.325], [7.677, 8.52, 16.107], [5.498, 1.942, 7.612], [3.634, 4.338, 11.382], [7.862, 5.846, 15.756], [3.144, 6.815, 10.378], [2.137, 6.367, 9.185], [8.87, 1.913, 12.49], [8.62, 5.064, 6.512], [3.021, 6.167, 7.818], [5.296, 1.654, 12.35], [6.296, 7.437, 14.261], [3.498, 5.95, 11.704], [4.91, 6.747, 13.984], [2.608, 1.736, 12.141], [4.464, 4.352, 15.582], [8.512, 5.86, 11.702], [2.45, 4.68, 5.609], [6.457, 4.384, 7.841], [3.416, 8.642, 6.073], [3.221, 0.674, 7.252], [8.234, 5.755, 9.074], [1.993, 8.897, 6.869], [6.089, 3.212, 6.789], [5.546, 4.37, 16.782], [8.752, 9.887, 7.134], [2.376, 6.126, 6.303], [6.188, 8.374, 7.624], [5.011, 3.895, 5.786], [3.977, 1.883, 9.73], [3.951, 1.345, 15.416], [3.921, 0.783, 12.443], [9.232, 0.253, 5.834], [7.838, 5.081, 10.517], [8.709, 9.105, 12.901], [0.744, 7.982, 7.395], [3.233, 3.182, 7.604], [9.786, 8.64, 7.306], [1.074, 7.583, 8.932], [7.53, 5.58, 7.628], [8.826, 3.444, 6.413], [0.48, 1.343, 7.452], [0.002, 1.269, 5.892], [3.533, 9.895, 5.042], [1.336, 5.082, 9.654], [3.462, 3.5, 6.005], [7.404, 2.807, 5.942], [4.726, 8.61, 7.006], [8.807, 0.345, 8.453], [3.287, 2.171, 5.098], [3.637, 0.414, 14.067], [3.953, 1.818, 8.153], [8.387, 3.514, 10.55], [2.821, 0.724, 5.645], [4.122, 2.9, 14.862], [9.991, 2.781, 5.485], [4.053, 9.892, 11.651], [9.069, 2.975, 7.955], [7.695, 7.32, 15.05], [6.768, 6.92, 7.206], [9.789, 1.638, 8.512], [0.836, 6.633, 6.465], [9.226, 1.494, 14.036], [7.237, 9.408, 6.96], [4.758, 6.846, 12.308], [10.292, 1.877, 10.043], [0.355, 3.578, 11.84], [3.229, 7.18, 5.392], [1.272, 0.677, 5.131], [6.231, 4.876, 10.614], [3.703, 7.368, 14.791], [6.11, 8.537, 9.229], [0.496, 5.136, 19.45], [8.454, 5.11, 19.962], [3.165, 3.342, 17.975], [9.625, 5.136, 23.549], [1.568, 5.142, 23.588], [7.136, 3.394, 21.78], [1.918, 1.648, 18.149], [0.42, -0.114, 23.169], [8.275, 3.648, 17.806], [9.663, 3.386, 21.592], [1.569, 8.635, 23.588], [8.655, -0.159, 17.85], [4.37, 5.148, 23.53], [9.849, -0.016, 19.419], [3.001, 8.64, 22.054], [9.675, 3.36, 19.397], [1.907, 5.005, 17.966], [3.571, 8.636, 19.87], [4.371, 1.647, 23.532], [1.055, 8.067, 13.83], [9.662, 6.888, 21.592], [4.411, 6.892, 21.572], [0.572, 8.399, 19.404], [8.528, 1.658, 19.883], [8.253, 5.144, 22.076], [5.719, 4.992, 19.427], [8.253, 1.644, 22.076], [0.421, 6.888, 23.171], [7.138, 6.896, 21.781], [5.661, -0.104, 23.164], [4.37, 8.645, 23.528], [2.094, 8.81, 18.16], [0.422, 3.387, 23.171], [1.882, -0.112, 21.77], [4.41, 3.391, 21.576], [8.786, 7.734, 13.891], [0.669, 5.989, 16.778], [3.188, 5.127, 19.916], [5.663, 3.395, 23.163], [2.915, 4.901, 15.828], [6.099, 9.875, 18.519], [6.81, 5.145, 23.593], [3.189, 1.693, 19.956], [1.885, 3.391, 21.774], [9.626, 8.644, 23.548], [1.782, 6.766, 15.119], [0.418, 5.264, 14.269], [1.572, 1.637, 23.588], [0.539, 3.291, 17.606], [5.663, 6.895, 23.161], [2.449, 1.341, 16.068], [0.776, -0.045, 17.909], [4.428, 6.752, 19.429], [7.086, 5.346, 17.95], [9.296, -0.164, 13.962], [3.002, 1.64, 22.056], [6.813, 1.647, 23.598], [7.134, -0.103, 21.782], [4.477, 3.406, 19.492], [6.81, 8.647, 23.594], [3.001, 5.143, 22.056], [7.531, 8.614, 18.054], [1.882, 6.891, 21.769], [8.252, 8.646, 22.075], [8.527, 8.645, 19.937], [2.975, 6.844, 18.04], [5.658, 1.888, 19.114], [4.409, -0.106, 21.575], [9.63, 1.637, 23.545], [9.661, -0.116, 21.589], [9.834, 6.788, 19.558], [4.622, 0.117, 19.488], [5.237, 0.962, 16.221], [8.586, 6.781, 18.037], [7.218, 9.434, 12.407], [1.249, 10.118, 14.711], [2.348, 5.873, 12.826], [9.623, 4.243, 15.826], [1.943, 3.559, 13.675], [0.504, 1.749, 19.644], [9.789, 8.808, 11.782], [3.271, -0.035, 18.08], [5.719, 8.814, 11.196], [0.254, 2.003, 14.369], [5.015, 5.144, 14.263], [0.026, 6.7, 12.231], [8.32, 2.151, 15.19], [5.382, 3.169, 11.102], [1.976, 3.019, 10.205], [7.13, 1.481, 17.296], [5.998, 7.164, 18.232], [1.704, 8.515, 16.263]]}, "notes_on_the_results": {"known_limit": "Where our DFT code holds a lanthanide's 4f shell in the core, it uses pslibrary's PAW files with an added f projector. That projector was set by agreement with VASP, so a repeat in VASP isn't wholly independent. "}, "run_times": ["melt and quench of 2 cells with the learned potential PET-MAD, 64 runs (164 atoms): 2,383 to 6,488 s each on 4 vCPUs (AMD EPYC, Intel Xeon).", "r²SCAN relaxation in our DFT code, 128 runs (164 atoms): 178 to 1,226 s each on 16 vCPUs (AMD EPYC, Intel Xeon).", "HSE06 single point in our DFT code, 4 runs (164 atoms): 500 to 1,017 s each on 16 vCPUs (AMD EPYC, Intel Xeon)."]}